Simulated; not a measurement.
{"formula": "FrK5Br6", "space_group": "C2/m", "property": "refractive index and optical absorption", "method": {"name": "r²SCAN+rVV10 by independent particles, moved to HSE06's gap, without excitons, local fields, phonons or spin–orbit coupling", "program": "dft", "known_error": "In our tests on 54 crystals with direct gaps over 1.2 eV, it missed the refractive index measured below the gap by 3% on average, while Abbe numbers were about a quarter too high, and absorption near the edge was often only half the measured."}, "notes": ["The onsets rest on HSE06's gap, which is too narrow in such halides, and leave out excitons, which lower a real edge and so take back part of that error. In our tests on five, that gap lay from 1.5 eV under the measured edge of absorption to 0.3 above it.", "The remaining notes are on the crystal's structure and ground state.", "Nearly all the compounds of Fr from which the hull is built are copies of like elements' compounds, so a missing competing phase is likelier than usual.", "The gap of a halide in r²SCAN+rVV10 is typically 25 to 35% too narrow, by our tests.", "With spin–orbit coupling a gap in r²SCAN+rVV10 is usually too narrow, so it needn't be nearer the real one than the gap without."], "caution": "Some of these results are doubtful; see the notes after them.", "values": {"refractive_index_at_long_wavelengths": 1.62, "electronic_permittivity": 2.63, "refractive_index_at_589_nm": 1.65, "birefringence_at_long_wavelengths": 0.001, "birefringence_at_589_nm": 0.001, "abbe_number": 38, "onset_of_direct_absorption_at_1_per_μm_eV": 5.48, "onset_above_band_gap_eV": 0.05, "onset_of_direct_absorption_at_10_per_μm_eV": 6.26, "direct_absorption_at_589_nm_per_μm": 0, "efficiency_of_an_ideal_solar_cell_0.5_μm_thick_by_direct_absorption_percent": 0.0}, "structure": {"cell": {"a": 8.218, "b": 14.209, "c": 8.194, "beta": 109.66}, "sites": [["Fr", "2a", 0, 0, 0], ["K", "2d", 0, 0.5, 0.5], ["K", "4g", 0, 0.3321, 0], ["K", "4h", 0, 0.1615, 0.5], ["Br", "4i", 0.2671, 0, 0.739], ["Br", "8j", 0.2347, 0.3226, 0.7386]], "relaxed_in": "r²SCAN+rVV10", "starting_structure": "a guess, made by putting other elements into another crystal's structure, with its cell estimated from like compounds, by learned potentials and a fit to DFT's volumes"}, "ground_state": {"method": "r²SCAN+rVV10", "program": "dft", "energy_above_hull_meV_per_atom": 27, "magnetic_order": "none"}, "notes_on_the_results": {"notes": ["Every transition is moved up by 0.65 eV, which makes the least direct gap 5.43 eV, as in HSE06. That is also its band gap.", "The transition across r²SCAN+rVV10's least direct gap, at Γ, is allowed: its Kane energy 2|p|²/m is 1.96 eV, as a mean over polarisations. Another strong transition lies only 0.05 eV higher, and isn't counted.", "The polarisations' onsets lie close together: their spread, from where one reaches 1 per μm to where all do, is 0.05 eV.", "Up to 12 eV, the mean ε₂, smoothed by 0.1 eV, has peaks of 3.6 at 8.2 eV and 4.4 at 10.3 eV.", "Spin–orbit coupling, which is left out, narrows the least direct gap by 0.18 eV, and may move the onsets by as much."]}, "run_times": {"this_property": ["HSE06 single point with band energies (12 atoms, 18 k-points, bands at 5 k-points): 25 s on 16 vCPUs (Intel Xeon).", "r²SCAN+rVV10 single point with independent-particle optics, 2 runs (12 atoms, 36 k-points): 69 s (1 k-point for the optics, 41 empty bands) and 14 min (76 empty bands, k·p interpolation between the k-points) on 4 vCPUs (Intel Xeon).", "Together these used 66 vCPU-minutes."]}}